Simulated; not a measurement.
{"formula": "C18H15Br2NO2", "space_group": "Pc", "property": "electric field gradients and quadrupole couplings", "method": {"name": "r²SCAN+rVV10", "program": "dft", "known_error": "In our tests on 74 crystals, 83 quadrupole couplings of various elements lay typically 10% from the measured ones, and within 25% four times in five, though small ones can be far off."}, "notes": ["The gradients are for atoms at rest. Vzz is the tensor's principal value of largest size. A coupling is the size of eQVzz/h, for the isotope's tabulated quadrupole moment Q (Stone, IAEA, INDC(NDS)-0833, 2021). A site's number counts its element's sites in the structure's order.", "Our tests had no ²H, and no ¹⁴N in a molecule. Where water or a CH₃, NH₃ or NH₄ group turns, a measured coupling is an average, and can be far smaller.", "The remaining notes are on the crystal's structure and ground state.", "In a crystal of molecules, the gap in r²SCAN+rVV10 was typically 35 to 45% narrower than by G₀W₀ in our tests."], "caution": "Some of these results are doubtful; see the notes after them.", "structure": {"cell": {"a": 9.156, "b": 4.797, "c": 18.776, "beta": 91.98}, "sites": [["C", "2a", 0, 0.0745, 0], ["C", "2a", 0.1315, 0.0414, 0.5397], ["C", "2a", 0.1577, 0.1341, 0.7775], ["C", "2a", 0.1883, 0.0063, 0.7134], ["C", "2a", 0.2536, 0.3347, 0.805], ["C", "2a", 0.315, 0.0724, 0.6773], ["C", "2a", 0.3506, 0.0744, 0.1116], ["C", "2a", 0.3784, 0.409, 0.7697], ["C", "2a", 0.4077, 0.2778, 0.706], ["C", "2a", 0.485, 0.1716, 0.0961], ["C", "2a", 0.5188, 0.2995, 0.0245], ["C", "2a", 0.5246, 0.0894, 0.9645], ["C", "2a", 0.6147, 0.2167, 0.1415], ["C", "2a", 0.6475, 0.1729, 0.2139], ["C", "2a", 0.711, 0.3783, 0.102], ["C", "2a", 0.7714, 0.2973, 0.2438], ["C", "2a", 0.8392, 0.4903, 0.1314], ["C", "2a", 0.8682, 0.4511, 0.2039], ["H", "2a", 0.0028, -0.0055, 0.4447], ["H", "2a", 0.061, 0.0767, 0.8058], ["H", "2a", 0.1141, 0.1506, 0.1917], ["H", "2a", 0.2128, 0.3512, 0.055], ["H", "2a", 0.4165, 0.0006, 0.4542], ["H", "2a", 0.4512, 0.433, 0.2917], ["H", "2a", 0.4441, 0.4704, 0.0102], ["H", "2a", 0.5048, 0.3347, 0.6781], ["H", "2a", 0.5596, 0.191, 0.916], ["H", "2a", 0.5765, 0.0535, 0.247], ["H", "2a", 0.6011, 0.0778, 0.4788], ["H", "2a", 0.9138, 0.3917, 0.5995], ["H", "2a", 0.9018, 0.0136, 0.5225], ["H", "2a", 0.9647, 0.4573, 0.7292], ["H", "2a", 0.9945, 0.3009, 1.0013], ["O", "2a", 0.1475, 0.2955, 0.548], ["O", "2a", 0.6631, 0.4268, 0.0345], ["N", "2a", 0.231, 0.1447, 0.0651], ["Br", "2a", 0.2139, 0.5129, 0.8924], ["Br", "2a", 0.8044, 0.2689, 0.3442]], "relaxed_in": "r²SCAN+rVV10", "starting_structure": "a measured one from the Crystallography Open Database"}, "values": {"sites": {"C1": {"Vzz_1e21_V_per_m2": 0.94, "asymmetry": 0.56}, "C2": {"Vzz_1e21_V_per_m2": 3.77, "asymmetry": 0.51}, "C3": {"Vzz_1e21_V_per_m2": 2.56, "asymmetry": 0.22}, "C4": {"Vzz_1e21_V_per_m2": 2.89, "asymmetry": 0.01}, "C5": {"Vzz_1e21_V_per_m2": -3.44, "asymmetry": 0.59}, "C6": {"Vzz_1e21_V_per_m2": 2.39, "asymmetry": 0.47}, "C7": {"Vzz_1e21_V_per_m2": -2.08, "asymmetry": 0.64}, "C8": {"Vzz_1e21_V_per_m2": 2.56, "asymmetry": 0.22}, "C9": {"Vzz_1e21_V_per_m2": 2.88, "asymmetry": 0.02}, "C10": {"Vzz_1e21_V_per_m2": 1.65, "asymmetry": 0.77}, "C11": {"Vzz_1e21_V_per_m2": 4.49, "asymmetry": 0.18}, "C12": {"Vzz_1e21_V_per_m2": 0.98, "asymmetry": 0.03}, "C13": {"Vzz_1e21_V_per_m2": 1.66, "asymmetry": 0.56}, "C14": {"Vzz_1e21_V_per_m2": 2.3, "asymmetry": 0.27}, "C15": {"Vzz_1e21_V_per_m2": -3.58, "asymmetry": 0.02}, "C16": {"Vzz_1e21_V_per_m2": -3.16, "asymmetry": 0.97}, "C17": {"Vzz_1e21_V_per_m2": 2.09, "asymmetry": 0.2}, "C18": {"Vzz_1e21_V_per_m2": 2.68, "asymmetry": 0.21}, "H1": {"Vzz_1e21_V_per_m2": 2.79, "asymmetry": 0.03, "isotope": "2H", "quadrupole_coupling_size_MHz": 0.193, "highest_NQR_line_MHz": 0.146}, "H2": {"Vzz_1e21_V_per_m2": 2.84, "asymmetry": 0.07, "isotope": "2H", "quadrupole_coupling_size_MHz": 0.196, "highest_NQR_line_MHz": 0.15}, "H3": {"Vzz_1e21_V_per_m2": 2.85, "asymmetry": 0.06, "isotope": "2H", "quadrupole_coupling_size_MHz": 0.197, "highest_NQR_line_MHz": 0.151}, "H4": {"Vzz_1e21_V_per_m2": 3.03, "asymmetry": 0.2, "isotope": "2H", "quadrupole_coupling_size_MHz": 0.209, "highest_NQR_line_MHz": 0.167}, "H5": {"Vzz_1e21_V_per_m2": 2.81, "asymmetry": 0.03, "isotope": "2H", "quadrupole_coupling_size_MHz": 0.194, "highest_NQR_line_MHz": 0.147}, "H6": {"Vzz_1e21_V_per_m2": 2.89, "asymmetry": 0.07, "isotope": "2H", "quadrupole_coupling_size_MHz": 0.2, "highest_NQR_line_MHz": 0.153}, "H7": {"Vzz_1e21_V_per_m2": 2.61, "asymmetry": 0.07, "isotope": "2H", "quadrupole_coupling_size_MHz": 0.181, "highest_NQR_line_MHz": 0.138}, "H8": {"Vzz_1e21_V_per_m2": 2.86, "asymmetry": 0.05, "isotope": "2H", "quadrupole_coupling_size_MHz": 0.198, "highest_NQR_line_MHz": 0.151}, "H9": {"Vzz_1e21_V_per_m2": 2.8, "asymmetry": 0.03, "isotope": "2H", "quadrupole_coupling_size_MHz": 0.193, "highest_NQR_line_MHz": 0.146}, "H10": {"Vzz_1e21_V_per_m2": 2.89, "asymmetry": 0.07, "isotope": "2H", "quadrupole_coupling_size_MHz": 0.2, "highest_NQR_line_MHz": 0.153}, "H11": {"Vzz_1e21_V_per_m2": 2.76, "asymmetry": 0.03, "isotope": "2H", "quadrupole_coupling_size_MHz": 0.191, "highest_NQR_line_MHz": 0.145}, "H12": {"Vzz_1e21_V_per_m2": 2.84, "asymmetry": 0.07, "isotope": "2H", "quadrupole_coupling_size_MHz": 0.196, "highest_NQR_line_MHz": 0.15}, "H13": {"Vzz_1e21_V_per_m2": 2.81, "asymmetry": 0.03, "isotope": "2H", "quadrupole_coupling_size_MHz": 0.194, "highest_NQR_line_MHz": 0.147}, "H14": {"Vzz_1e21_V_per_m2": 2.86, "asymmetry": 0.06, "isotope": "2H", "quadrupole_coupling_size_MHz": 0.198, "highest_NQR_line_MHz": 0.151}, "H15": {"Vzz_1e21_V_per_m2": 2.77, "asymmetry": 0.04, "isotope": "2H", "quadrupole_coupling_size_MHz": 0.192, "highest_NQR_line_MHz": 0.145}, "O1": {"Vzz_1e21_V_per_m2": -14.7, "asymmetry": 0.36, "isotope": "17O", "quadrupole_coupling_size_MHz": 9.08, "highest_NQR_line_MHz": 2.66}, "O2": {"Vzz_1e21_V_per_m2": 16.1, "asymmetry": 0.81, "isotope": "17O", "quadrupole_coupling_size_MHz": 9.98, "highest_NQR_line_MHz": 2.72}, "N": {"Vzz_1e21_V_per_m2": -7.09, "asymmetry": 0.43, "isotope": "14N", "quadrupole_coupling_size_MHz": 3.5, "highest_NQR_line_MHz": 3.0}, "Br1": {"Vzz_1e21_V_per_m2": 73.9, "asymmetry": 0.11, "Vzz_axis": "towards a neighbouring C", "isotope": "79Br", "quadrupole_coupling_size_MHz": 552, "highest_NQR_line_MHz": 276}, "Br2": {"Vzz_1e21_V_per_m2": 74.3, "asymmetry": 0.09, "Vzz_axis": "towards a neighbouring C", "isotope": "79Br", "quadrupole_coupling_size_MHz": 554, "highest_NQR_line_MHz": 278}}}, "ground_state": {"method": "r²SCAN+rVV10", "program": "dft", "energy_above_hull_meV_per_atom": 240, "magnetic_order": "none"}, "notes_on_the_results": {"notes": ["By Löwdin's projections, Br1's p orbital along the axis of Vzz holds 1.20 electrons, and the two across it 1.94 each on average; Br2's p orbital along the axis of Vzz holds 1.20 electrons, and the two across it 1.95 each on average. These counts move charge from anions to cations, so they compare only between sites with like neighbours, and to about 0.03 electron. In our tests such counts followed large changes of a gradient, but not always those of about 10%.", "Where the asymmetry is near 1, Vzz's sign and axis say little.", "The remaining notes are on the crystal's structure and ground state.", "Its volume ends 5% smaller than in the measured structure from which it began. The calculation leaves out thermal and zero-point expansion."]}, "run_times": {"this_property": ["r²SCAN+rVV10 single point with electric field gradients (76 atoms, 48 k-points): 66 s on 16 vCPUs (Intel Xeon).", "r²SCAN+rVV10 single point (76 atoms, 48 k-points): 64 s on 16 vCPUs (Intel Xeon).", "Together these used 35 vCPU-minutes."]}}